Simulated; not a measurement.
{"formula": "RbBSe3", "space_group": "P2_1/c", "property": "point defect", "of": {"defect": "I on Se's site", "site": ["Se", "4e", 0.0353, 0.6921, 0.8633]}, "method": {"name": "DD-RSH-CAM supercell at one k-point, with the atoms held where r²SCAN+rVV10 left them after a search in PBEsol, and corrected for its size", "program": "VASP 6.6.1, with our DFT code for the band gap and the permittivities, and pydefect 0.10.1 for the correction", "known_error": "Seventeen donors' levels were 0.19 eV from measured ones on average, but the six deeper than 0.1 eV were 0.4 off and the worst 1.7."}, "notes": ["Charges from +1 to −1 were calculated, in a supercell of 60 atoms whose images lie 10.6 Å apart. There, at one mean-value k-point, away from Γ, VASP relaxed 13 defect structures with PBEsol, and then, with r²SCAN+rVV10, the best at each charge that the defect held. A relaxation stops, often at its first step in the second functional, once it is predicted to gain under 4 meV more in the first or 8 meV in the second, and that gain is counted. One that runs out of steps may have up to 50 meV left. The size correction (after Kumagai and Oba) uses a static permittivity of 6.1 to 9.7 by axis. Of three sites it is on the one that is lowest at a charge of +1, by 0.16 and 0.23 eV in PBEsol. Its other charges were started only there, and on another site its levels may differ.", "VASP then ran DD-RSH-CAM on four of the defect's structures and on the perfect cell, with the atoms held. Those are the states that were stable in r²SCAN or might become so, and the hybrid hasn't tested any other charge. The valence-band top is the perfect cell's highest level, moved by r²SCAN's step from its k-point to the true top, and the gap of 3.3 eV is DD-RSH-CAM's by our DFT code. DD-RSH-CAM's share of exact exchange falls from 100% at short range to 22% at long range, which is the inverse of the crystal's electronic permittivity, and is half way between at 0.4 Å.", "Only the nearest neighbours are listed, so longer bonds may be left out.", "The remaining notes are on the crystal's structure and ground state.", "The gap in r²SCAN+rVV10 is typically 20 to 30% too narrow, by our tests."], "caution": "Some of these results are doubtful; see the notes after them.", "values": {"host_band_gap_eV": 3.28, "stable_charges": [1, -1], "further_charges_may_be_stable": true, "transition_levels": [{"charges": "+1/-1", "above_valence_band_eV": 1.7, "below_conduction_band_eV": 1.58}]}, "structure": {"cell": {"a": 7.211, "b": 12.312, "c": 6.169, "beta": 105.11}, "sites": [["Rb", "4e", 0.2437, 0.0764, 0.2948], ["B", "4e", 0.1982, 0.7294, 0.1789], ["Se", "4e", 0.0353, 0.6921, 0.8633], ["Se", "4e", 0.2969, 0.5872, 0.3384], ["Se", "4e", 0.4427, 0.6805, 0.6767]], "relaxed_in": "r²SCAN+rVV10", "starting_structure": "a measured one from the Crystallography Open Database"}, "ground_state": {"method": "r²SCAN+rVV10", "program": "our DFT code", "energy_above_hull_meV_per_atom": 0, "magnetic_order": "none"}, "notes_on_the_results": {"notes": ["As the Fermi level rises through the gap, the defect's charge goes from +1 to −1. (+1/−1) lies 1.70 eV above the valence-band top and 1.58 eV below the conduction-band bottom. It takes more than one electron at once, but there the charge 0 lies 0.02 eV higher, so near that a negative U isn't shown.", "Counting from the valence-band top, the study from r²SCAN+rVV10's energies, in HSE06's gap of 2.5 eV, has (+1/0) unsettled at 0.75 eV; (0/−1) at 1.37 eV. That puts (0/−1) 1.13 eV below HSE06's conduction-band bottom. That study's energy at a charge of 0 isn't plain r²SCAN's, whose self-interaction tends to spread a carrier. The trapped hole's energy is taken from its orbital, as calculated in the same structure without that carrier.", "At a charge of +1, it has 1 B at 2.30 Å, where Se had 2 B at 2.05 to 2.07 Å (of which 1 B is now 3.20 Å away), and lies 0.4 Å off the site, and one B atom has moved 0.8 Å away from the defect's site. At a charge of −1, it has 1 B at 2.34 Å, where Se had 2 B at 2.05 to 2.07 Å (of which 1 B is now 3.47 Å away), and lies 0.5 Å off the site, and one Se atom has moved 1.1 Å off its site.", "At a charge of −1, DD-RSH-CAM leaves a force of 0.9 eV/Å, net of any in the perfect cell, on an atom, so that state might gain up to some tenths of an eV by relaxing. With self-interaction taken out, the study in r²SCAN traps a hole 1.37 eV from the valence-band top, at a charge of 0. Methods can differ by half an eV or more on such a carrier, even on one structure."]}, "run_times": {"this_property": ["Our DFT code, r²SCAN DFPT permittivity and Born charges with their ground state (20 atoms, 40 k-points, further k-points of its own for the field's response): 66 s on 16 vCPUs (Intel Xeon).", "Our DFT code, RPA@r²SCAN dielectric matrix at one q-point with its ground state (20 atoms, 2 k-points, 2,205 empty bands, 100 eV screening cutoff): 3.9 min on 16 vCPUs (Intel Xeon).", "Our DFT code, DD-RSH-CAM single point (20 atoms, 18 k-points): 2.1 min on 32 vCPUs (Intel Xeon).", "Our DFT code, DD-RSH-CAM's screened stand-in single point with band energies (20 atoms, 18 k-points, bands at 4 k-points): 5.6 min on 32 vCPUs (Intel Xeon).", "Our DFT code, r²SCAN single point (20 atoms, 18 k-points): 28 s on 4 vCPUs (AMD EPYC).", "Our DFT code, r²SCAN single point (20 atoms, 90 k-points): 13 s on 16 vCPUs (AMD EPYC).", "Our DFT code, r²SCAN single point with band energies, 3 runs (20 atoms, 18 k-points): from 12 s (bands at 24 k-points) to 17 s (bands at 60 k-points) on 16 vCPUs (AMD EPYC), summing to 42 s.", "Our DFT code, r²SCAN single point with band energies (20 atoms, 18 k-points, bands at 12 k-points): 42 s on 4 vCPUs (AMD EPYC).", "Our DFT code, HSE06 single point with band energies (20 atoms, 18 k-points, bands at 4 k-points): 1.8 min on 32 vCPUs (AMD EPYC).", "Our DFT code, r²SCAN single point with band energies (20 atoms, 40 k-points, bands at 4 k-points): 18 s on 4 vCPUs (AMD EPYC).", "Our DFT code, r²SCAN DFPT Γ-point phonons, permittivity and Born charges with their ground state (20 atoms, 40 k-points, further k-points of its own for the field's response): 3.2 min on 16 vCPUs (Intel Xeon).", "pydefect, finite-size charge corrections, 31 runs: 2 to 4 s each on 4 vCPUs (AMD EPYC), summing to 86 s.", "Its runs, timed or not, include those on the perfect crystal, and the semilocal search for the defect's structures."]}}